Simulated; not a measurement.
{"material": "amorphous Si₈₉C₁₁ at 2.490 g/cm³", "family": "covalent amorphous films", "design": {"base": "Si", "second": "C", "second_percent": 11, "third": null, "third_percent": 0, "fourth": null, "fourth_percent": 0, "packing": 105}, "nominal_atomic_percent": {"C": 11.0, "Si": 89.0}, "method": "One cell of this glass, which learned potentials quenched from the melt and DFT then relaxed. One cell's values scatter about the glass's. Springs hindered gas molecules from forming while it was hot, and where there is Si they also hinder any O from bonding to C or H. The density is an input. So fast a quench leaves far more dangling bonds than a real film has, and the composition may really crystallise or unmix. VASP then calculated the cells in r²SCAN+rVV10 at one k-point, without spin. A cell counts as relaxed if no force is over 0.15 eV/Å. A learned potential proposes how the ions follow a strain or a field, and directions in which it slides are pinned. That can leave one cell's modulus a fifth too high. The moduli are Voigt's averages, an upper bound. Neighbours are counted within 0.4 Å of the sum of their covalent radii but not across four-membered rings, and their means are over the atoms other than hydrogen. The mean bond length averages each kind of bond's median, and leaves out bonds to hydrogen. The formation energy is from the elements' crystals and molecules, whose runs had their own cutoff and k-meshes, with no correction. The electrons' responses are plain r²SCAN's. The spectrum is of independent electrons on a finer mesh, with the empty bands raised by HSE06's shift. The index is at 633 nm, from ε∞ in a finite field, with that spectrum's dispersion. A defect's absorption can pull a cell's index below √ε∞.", "check_against_measurements": {"summary": "Against measurements on deposited films, at their measured densities, this method's mean error, and its root-mean-square error in a change, were: Young's modulus 15% high and 31% (9 cases, and 4 with no value); index 31% high and 76% (10 cases, and 7 with no value); dielectric constant κ 4% low and 23% (13 cases, and 1 with no value). Over amorphous materials of all sorts, they were 1% high and 2% for 50 bond lengths, and 1% high and 13% for 53 coordination numbers. The index did no better than predicting no change. No formation energy or thermal conductivity was compared.", "properties": {"Young's modulus": {"bar": "missed, with an error in a change of 31%, against a bar of 22% and 143% for predicting no change", "least_change_taken_as_resolved": "37%"}, "dielectric constant κ": {"bar": "missed, with an error in a change of 23%, against a bar of 15% and 40% for predicting no change", "least_change_taken_as_resolved": "27%"}, "mean bond length": {"bar": "missed, with an error in a change of 2.7% among films, against a bar of 2% and 22% for predicting no change", "least_change_taken_as_resolved": "4%"}, "mean coordination number": {"bar": "missed, with an error in a change of 13% (15% among films), against a bar of 10% and 69% for predicting no change", "least_change_taken_as_resolved": "17%"}}, "failed": {"refractive index": "an error in a change of 76%, against a bar of 3.5% and 18% for predicting no change"}}, "atoms_in_the_cell": {"C": 11, "Si": 89}, "density_g_per_cm3": 2.49, "youngs_modulus_gpa": 135.687, "mean_coordination": 3.98, "mean_bond_length_angstrom": 2.25, "formation_energy_ev_per_atom": 0.256, "pressure_gpa": 1.288, "bulk_modulus_gpa": 96.85, "shear_modulus_gpa": 53.568, "hse06_gap_between_levels_at_gamma_ev": 0.354, "failures": ["It gave no response to a field. Its ε∞ was very uneven or far too large, as a level in the gap can make it, and is left out."], "structure_from_the_learned_potential": {"cubic_cell_side_angstrom": 12.062, "positions_angstrom": {"C": [[2.234, 1.97, 7.812], [9.514, 0.212, 7.5], [7.278, 10.744, 6.224], [6.7, 0.409, 8.604], [9.083, 5.66, 8.957], [7.158, 7.502, 7.435], [10.185, 7.177, 6.411], [9.848, 3.236, 7.54], [7.874, 5.115, 6.185], [6.886, 3.518, 8.672], [7.354, 1.958, 6.02]], "Si": [[9.586, 11.273, 9.144], [1.614, 4.225, 11.109], [9.522, 9.323, 1.066], [3.487, 7.235, 0.546], [10.846, 4.147, 1.764], [11.21, 3.559, 6.268], [1.878, 2.116, 12.044], [10.649, 1.933, 4.717], [7.963, 3.447, 7.094], [0.319, 5.445, 0.574], [4.823, 3.897, 2.442], [10.321, 0.392, 1.524], [6.402, 0.786, 1.503], [5.775, 8.033, 0.641], [10.244, 5.575, 3.492], [3.616, 5.446, 11.112], [0.794, 0.987, 8.601], [1.348, 3.461, 7.151], [7.301, 10.786, 9.308], [7.359, 7.982, 10.857], [11.978, 9.326, 4.144], [5.923, 7.621, 4.105], [6.004, 10.986, 4.828], [10.407, 11.922, 5.831], [11.571, 2.067, 2.578], [7.133, 1.945, 9.69], [3.707, 1.051, 11.106], [1.7, 7.789, 3.812], [0.744, 10.611, 0.273], [10.229, 4.206, 9.096], [3.906, 10.367, 2.098], [6.3, 6.986, 9.055], [2.606, 4.508, 5.442], [5.054, 3.872, 8.296], [8.23, 4.701, 4.384], [0.564, 0.552, 10.984], [6.683, 9.348, 7.466], [6.275, 10.082, 11.255], [7.46, 5.051, 9.644], [7.691, 0.361, 7.013], [8.718, 10.358, 5.056], [9.332, 2.502, 10.591], [11.343, 5.87, 5.608], [1.571, 6.536, 5.753], [3.971, 10.726, 10.917], [2.739, 9.47, 0.325], [9.604, 7.17, 9.918], [2.668, 7.23, 7.756], [6.35, 5.479, 3.199], [7.253, 9.577, 3.338], [0.536, 4.591, 9.058], [5.529, 2.289, 5.47], [4.242, 9.022, 7.41], [2.419, 11.905, 5.104], [5.754, 1.931, 11.617], [1.939, 6.231, 2.08], [6.189, 10.502, 1.484], [1.769, 2.139, 2.275], [8.919, 3.352, 0.71], [3.654, 2.145, 9.033], [2.62, 4.184, 3.094], [3.917, 10.192, 5.467], [8.701, 6.404, 7.248], [7.411, 4.945, 12.009], [1.08, 10.819, 8.089], [11.313, 9.819, 9.105], [6.381, 6.367, 6.078], [5.236, 4.125, 0.151], [4.848, 4.491, 6.044], [11.314, 10.433, 2.133], [3.83, 8.705, 3.751], [10.901, 7.884, 8.022], [8.41, 1.55, 2.184], [3.372, 10.624, 8.727], [8.378, 2.356, 4.413], [10.318, 0.488, 11.121], [7.426, 6.679, 1.516], [4.239, 5.954, 8.958], [4.842, 0.309, 8.219], [11.633, 7.043, 11.131], [0.46, 10.886, 5.828], [0.684, 6.915, 9.044], [3.146, 0.402, 2.996], [9.35, 7.562, 2.63], [9.916, 8.358, 4.918], [3.54, 1.262, 6.535], [10.495, 1.613, 8.152], [5.128, 1.648, 3.236], [11.21, 9.258, 11.405]]}}, "structure_relaxed_by_dft": {"cubic_cell_side_angstrom": 12.062, "positions_angstrom": {"C": [[2.23, 1.977, 7.798], [9.527, 0.211, 7.503], [7.272, 10.777, 6.228], [6.725, 0.467, 8.586], [9.089, 5.634, 8.98], [7.189, 7.532, 7.426], [10.206, 7.193, 6.421], [9.843, 3.233, 7.547], [7.877, 5.118, 6.214], [6.861, 3.541, 8.696], [7.348, 1.979, 6.012]], "Si": [[9.594, 11.293, 9.156], [1.647, 4.227, 11.101], [9.555, 9.268, 1.119], [3.523, 7.231, 0.566], [10.857, 4.141, 1.78], [11.213, 3.579, 6.242], [1.897, 2.129, 12.053], [10.651, 1.915, 4.709], [7.94, 3.457, 7.119], [0.324, 5.428, 0.574], [4.794, 3.822, 2.445], [10.28, 0.419, 1.504], [6.372, 0.761, 1.485], [5.866, 7.92, 0.634], [10.272, 5.533, 3.532], [3.654, 5.444, 11.126], [0.826, 0.96, 8.578], [1.349, 3.481, 7.148], [7.296, 10.86, 9.286], [7.272, 8.032, 10.812], [11.991, 9.328, 4.119], [5.939, 7.625, 4.076], [5.995, 11.133, 4.809], [10.421, 11.88, 5.813], [11.569, 2.044, 2.552], [7.129, 1.977, 9.713], [3.689, 1.016, 11.103], [1.709, 7.792, 3.801], [0.737, 10.616, 0.238], [10.228, 4.163, 9.143], [3.851, 10.354, 2.052], [6.288, 6.991, 9.027], [2.626, 4.504, 5.433], [5.031, 3.879, 8.284], [8.245, 4.687, 4.42], [0.575, 0.59, 10.973], [6.7, 9.382, 7.474], [6.322, 10.152, 11.197], [7.448, 5.063, 9.662], [7.7, 0.396, 7.002], [8.68, 10.335, 5.045], [9.292, 2.57, 10.697], [11.371, 5.887, 5.622], [1.596, 6.538, 5.751], [3.991, 10.684, 10.893], [2.717, 9.435, 0.267], [9.565, 7.151, 9.967], [2.662, 7.245, 7.767], [6.288, 5.36, 3.331], [7.185, 9.635, 3.314], [0.533, 4.581, 9.064], [5.512, 2.306, 5.448], [4.27, 9.009, 7.379], [2.411, 11.892, 5.104], [5.735, 1.906, 11.602], [1.942, 6.22, 2.079], [6.118, 10.485, 1.438], [1.757, 2.122, 2.278], [8.87, 3.406, 0.793], [3.642, 2.162, 9.056], [2.591, 4.17, 3.092], [3.949, 10.2, 5.449], [8.71, 6.392, 7.27], [7.389, 5.018, 12.053], [1.118, 10.789, 8.11], [11.303, 9.813, 9.117], [6.39, 6.394, 6.077], [5.249, 4.1, 0.17], [4.872, 4.502, 6.022], [11.315, 10.487, 2.126], [3.836, 8.707, 3.729], [10.864, 7.874, 8.065], [8.362, 1.549, 2.202], [3.44, 10.641, 8.689], [8.376, 2.358, 4.42], [10.33, 0.544, 11.099], [7.387, 6.604, 1.744], [4.235, 5.957, 8.961], [4.865, 0.374, 8.174], [11.629, 7.026, 11.131], [0.472, 10.843, 5.834], [0.664, 6.898, 9.033], [3.115, 0.37, 2.984], [9.377, 7.484, 2.649], [9.927, 8.347, 4.905], [3.532, 1.281, 6.508], [10.63, 1.606, 7.865], [5.12, 1.579, 3.253], [11.19, 9.238, 11.417]]}}, "run_times": ["melt and quenches on learned NEPs in LAMMPS, and an anneal on PET-MAD-S 1.6, 6 runs (100 atoms): 2,703 to 3,887 s each on 4 vCPUs (AMD EPYC, Intel Xeon).", "r²SCAN+rVV10 relaxation in VASP, 6 runs (100 atoms): 352 to 1,678 s each on 16 vCPUs (AMD EPYC, Intel Xeon).", "r²SCAN response to a field in VASP, 2 runs (100 atoms): 1,464 to 2,210 s each on 16 vCPUs (AMD EPYC, Intel Xeon).", "r²SCAN+rVV10 force constants in VASP, 2 runs (100 atoms): 431 to 1,082 s each on 16 vCPUs (AMD EPYC).", "r²SCAN+rVV10 elastic constants in VASP, 6 runs (100 atoms): 597 to 1,738 s each on 16 vCPUs (AMD EPYC).", "HSE06 levels in VASP, 4 runs (100 atoms): 67 to 183 s each on 16 vCPUs (AMD EPYC).", "r²SCAN optical spectrum in VASP, 4 runs (100 atoms): 329 to 742 s each on 16 vCPUs (AMD EPYC, Intel Xeon).", "r²SCAN response to a field in VASP, with no result, 2 runs: 83 to 98 s each on 16 vCPUs (AMD EPYC)."]}